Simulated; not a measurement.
{"formula": "Y6GeC2Se3", "space_group": "C2/m", "property": "orbital make-up of the electronic states", "method": {"name": "r²SCAN, with Löwdin's projections of the states", "program": "our DFT code", "known_error": "In our tests on 61 crystals, our DFT code and VASP agreed within 0.05 eV on a centre and 1 point on a share nine times in ten, but another choice of orbitals often changes a share by 10 to 60% of itself, and typically moves a centre by 0.1 eV, or by 0.3 for an early metal's d and 0.7 for a metal's p."}, "notes": ["Our DFT code projects the states on free atoms' orbitals, made orthogonal by Löwdin's method, and our own script averages over energy, so counts and shares are approximate.", "A shell's centre is the mean energy of the middle 80% of its filled states, over all its element's atoms, and its marks are the means around their 10% and 90% points. Its count includes its share of the bonds, so a formally empty shell has one too.", "Energies are from the Fermi level, and states are counted down to −17 eV. A shell may have gaps between its marks, so its centre is a mean and needn't be a level. Weight in a distant band can pull a mark far out, and the centre too.", "Densities of states are of both spins, and are converged to about 5%, except beside narrow peaks and in dips. Those at the Fermi level are averaged over about 0.1 eV, so beside a steep edge they take in its tail.", "The rest of the states lies in shells that aren't named, such as most elements' outer s, or in no orbital, as between the atoms. Most metals' empty p shells aren't projected on, so their neighbours' counts and shares take in part of that weight.", "The d shell of Y is wide enough to take in part of the neighbours' states, so its weight in the filled states and at the Fermi level can be too high.", "These states are calculated without spin–orbit coupling, which would split Se 4p."], "values": {"filled_shells": {"Y 4d": {"electrons_per_atom": 1.9, "centre_eV": null, "lower_mark_eV": null, "upper_mark_eV": -0.9}, "Ge 4s": {"electrons_per_atom": 1.3, "centre_eV": -7.92, "lower_mark_eV": -8.2, "upper_mark_eV": -6.6}, "Ge 4p": {"electrons_per_atom": 3.2, "centre_eV": -1.33, "lower_mark_eV": -3.0, "upper_mark_eV": -0.6}, "C 2p": {"electrons_per_atom": 3.4, "centre_eV": -1.51, "lower_mark_eV": -2.3, "upper_mark_eV": -1.0}, "Se 4p": {"electrons_per_atom": 4.7, "centre_eV": -3.74, "lower_mark_eV": -4.8, "upper_mark_eV": -2.2}}, "states_at_the_fermi_level_per_eV_per_atom": 0.093, "mean_states_per_eV_per_atom_in_ranges_from_the_fermi_level": {"−1.5 to 0 eV": 0.62, "−0.3 to 0 eV": 0.1, "0 to 0.3 eV": 0.078, "0 to 1.5 eV": 0.22}, "shares_at_the_fermi_level_percent": {"Y 4d": 69, "Ge 4p": 22, "Se 4p": 4, "C 2p": 2, "the rest": 2}, "states_at_the_fermi_level_per_eV_per_atom_of_its_element": {"Y 4d": 0.13, "Ge 4s": 0.001, "Ge 4p": 0.25, "C 2p": 0.013, "Se 4p": 0.015}}, "structure": {"cell": {"a": 17.401, "b": 3.862, "c": 8.08, "beta": 105.11}, "sites": [["Y", "4i", 0.1684, 0, 0.1221], ["Y", "4i", 0.1792, 0, 0.5586], ["Y", "4i", 0.4827, 0, 0.7438], ["Ge", "2a", 0, 0, 0], ["C", "4i", 0.3285, 0, 0.6581], ["Se", "2c", 0, 0, 0.5], ["Se", "4i", 0.3363, 0, 0.1692]], "relaxed_in": "r²SCAN", "starting_structure": "a calculated one from the Alexandria database"}, "ground_state": {"method": "r²SCAN", "program": "our DFT code", "energy_above_hull_meV_per_atom": 51, "magnetic_order": "none"}, "notes_on_the_results": {"notes": ["Part of Y 4d lies far down, among the s bands, which pull its lower mark down to −9.1 eV, and can pull its centre too, which comes out at −2.84 eV, so neither is given as a value.", "Within 1.5 eV of the Fermi level the density of states, per eV and atom and averaged over about 0.1 eV, is highest (1.44) at −1.30 eV. It stays above half of that from −1.53 to −0.88 eV, which reaches beyond those 1.5 eV. Within 1.5 eV of the Fermi level it is lowest (0.074) at +0.15 eV."]}, "run_times": {"this_property": ["Our DFT code, r²SCAN single point with density of states (12 atoms, 500 k-points, 2,916-point k-mesh for the density of states): 1.8 min on 16 vCPUs (AMD EPYC)."]}}